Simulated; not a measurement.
{"formula": "ErPdBi", "space_group": "F-43m", "property": "the elastic constants, and the bulk, shear and Young's moduli", "method": {"name": "small strains, starting from the crystal as relaxed in BEEF-vdW", "program": "VASP 6.6.1", "run_in": "BEEF-vdW", "as_run": ["VASP strained the relaxed crystal, in BEEF-vdW."], "in_general": "The cell is strained slightly along each independent direction, its atoms are relaxed, and the elastic constants are read from the stresses, in the ground state's own method and magnetic order. The moduli are Hill's means for a dense polycrystal at 0 K. They say how a perfect crystal gives at first, and nothing of when it yields or breaks. Our DFT code, VASP or ABINIT gives the forces and stresses, and our own scripts fit the constants to them. Outside our DFT code they also relax the atoms, and they correct VASP's stress for its cutoff.", "caveats": ["Our PAW files hold the 4f electrons of Er in the core, as those of a trivalent ion, so its 4f moments and levels are left out unless a method treats that shell by name."]}, "notes": ["VASP strained the relaxed crystal, in BEEF-vdW."], "values": {"bulk_modulus_in_GPa": 76, "shear_modulus_in_GPa": 34, "Young's_modulus_in_GPa": 90}, "structure": {"cell": {"a": 6.737}, "sites": [["Er", "4a", 0, 0, 0], ["Pd", "4c", 0.25, 0.25, 0.25], ["Bi", "4b", 0.5, 0.5, 0.5]], "relaxed_in": "BEEF-vdW", "starting_structure": "a calculated one from the Materials Project"}, "notes_on_the_results": {"notes": ["Elastic constants in GPa (atoms relaxed under strains of about 2%): C₁₁ = 116, C₁₂ = 55.3, C₄₄ = 37.5.", "A polycrystal, by Hill's mean: bulk modulus 75.6 GPa, shear modulus 34.5 GPa, Young's modulus 89.7 GPa, Poisson's ratio 0.30."]}, "run_times": {"this_calculation": ["The learned potential PET-OMat, finite-difference Hessian to precondition DFT's relaxation, 2 runs (3 atoms): 9 s each on 4 vCPUs (AMD EPYC).", "VASP, BEEF-vdW relaxation in a fixed cell for the elastic constants, 2 runs (3 atoms, 16×16×16 k-mesh, 3 steps): 4.8 to 8.9 min each on 16 vCPUs.", "Together these used 3.7 vCPU-hours."]}}